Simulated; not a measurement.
{"formula": "Y2Mn3Ge5", "space_group": "Ibam", "property": "electric field gradients and quadrupole couplings", "method": {"name": "r²SCAN", "program": "dft", "known_error": "In our tests on 74 crystals, none a known magnet or with a U, 83 quadrupole couplings lay typically 10% from the measured ones, but small ones can be far off, and in four salts with nearly degenerate d orbitals Fe's Mössbauer splittings were mostly 1.6 to 3 times too large."}, "notes": ["The gradients are for atoms at rest. Vzz is the tensor's principal value of largest size. A coupling is the size of eQVzz/h, for the isotope's tabulated quadrupole moment Q (Stone, IAEA, INDC(NDS)-0833, 2021). A site's number counts its element's sites in the structure's order.", "The remaining notes are on the crystal's structure and ground state.", "r²SCAN can give a metal moments that are too large, or that the real one lacks, and can choose the wrong order."], "caution": "Some of these results are doubtful; see the notes after them.", "values": {"sites": {"Y": {"Vzz_1e21_V_per_m2": 2.19, "asymmetry": 0.35}, "Mn1": {"Vzz_1e21_V_per_m2": 1.0, "asymmetry": 0.6, "Vzz_axis": "at 71° to its shortest bond (to Ge)", "isotope": "55Mn", "quadrupole_coupling_size_MHz": 7.95, "highest_NQR_line_MHz": 2.25}, "Mn2": {"Vzz_1e21_V_per_m2": -2.99, "asymmetry": 0.98, "isotope": "55Mn", "quadrupole_coupling_size_MHz": 23.8, "highest_NQR_line_MHz": 6.33}, "Ge1": {"Vzz_1e21_V_per_m2": -10.6, "asymmetry": 0.28, "isotope": "73Ge", "quadrupole_coupling_size_MHz": 50.5, "highest_NQR_line_MHz": 8.36}, "Ge2": {"Vzz_1e21_V_per_m2": 13.0, "asymmetry": 0.39, "isotope": "73Ge", "quadrupole_coupling_size_MHz": 61.6, "highest_NQR_line_MHz": 10.1}, "Ge3": {"Vzz_1e21_V_per_m2": -10.4, "asymmetry": 0.62, "isotope": "73Ge", "quadrupole_coupling_size_MHz": 49.5, "highest_NQR_line_MHz": 7.98}}}, "structure": {"cell": {"a": 9.967, "b": 12.297, "c": 5.81}, "sites": [["Y", "8j", 0.2351, 0.3637, 0], ["Mn", "4a", 0, 0, 0.25], ["Mn", "8j", 0.0846, 0.6451, 0], ["Ge", "4b", 0.5, 0, 0.25], ["Ge", "8g", 0, 0.2103, 0.25], ["Ge", "8j", 0.1834, 0.0956, 0]], "relaxed_in": "r²SCAN", "starting_structure": "a guess, made by putting other elements into another crystal's structure, and relaxing or resizing it with learned potentials"}, "ground_state": {"method": "r²SCAN", "program": "dft", "energy_above_hull_meV_per_atom": 92, "magnetic_order": "antiferromagnetic", "kind_of_order_is_decided_in_this_method": false}, "notes_on_the_results": {"notes": ["By Löwdin's projections, Mn1's d orbitals hold 5.70 electrons, and dxy + dx²−y² − (dxz + dyz)/2 − dz² is +0.05, with z along the axis of Vzz; Mn2's d orbitals hold 5.86 electrons, and dxy + dx²−y² − (dxz + dyz)/2 − dz² is −0.10, with z along the axis of Vzz. These counts move charge from anions to cations, so they compare only between sites with like neighbours, and to about 0.03 electron. A positive imbalance makes Vzz more positive, but uneven p orbitals, which aren't counted, often outweigh it.", "At Y, Ge1, Ge2 and Ge3, a coarser mesh of k-points may change the gradient by up to a quarter, or by 0.04 × 10²¹ V/m² where it is small.", "The gradients are those of the magnetic state, whose order, uneven filling of the orbitals or slight distortion can give a site a gradient or an asymmetry that the structure's symmetry forbids. Where it makes a site's atoms differ, the largest is given. Vzz runs from ±2.15 to 2.99 at Mn2, from +1.88 to +2.19 at Y, from +10.6 to +13.0 at Ge2 and from −10.4 to −9.8 at Ge3. An NQR line leaves out the hyperfine field of that order, which would split it.", "Where the asymmetry is near 1, Vzz's sign and axis say little.", "The remaining notes are on the crystal's structure and ground state.", "The magnetic order is undecided, since the lowest states are too close to rank with confidence.", "In its magnetic order, a distortion strains the crystal by up to 0.8% and shifts atoms by up to 0.08 Å, which is averaged out in the structure that is given."]}, "run_times": {"this_property": ["r²SCAN single point with electric field gradients, 2 runs (40 atoms, spin-polarised): 3.8 min (75 k-points) and 9.6 min (144 k-points) on 16 vCPUs (Intel Xeon).", "r²SCAN single point (40 atoms, 144 k-points, spin-polarised): 6.7 min on 16 vCPUs (AMD EPYC).", "Together these used 5.4 vCPU-hours."]}}